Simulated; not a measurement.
{"formula": "SrGaO2Cl", "space_group": "C2/m", "property": "spin–orbit splittings at the band edges", "method": {"name": "r²SCAN with spin–orbit coupling", "program": "dft", "known_error": "In our tests on 11 semiconductors with no atom heavier than tellurium, r²SCAN's split-off energies were typically 5% under the measured ones (in Carrier and Wei, arXiv:cond-mat/0403409), while its gaps are usually too narrow, and its spin splittings have had only one test against measurement (Sakano et al., arXiv:1205.3005)."}, "notes": ["The bands, and so the gap, were made self-consistent with spin–orbit coupling, with no atom moved.", "The crystal has an inversion, which with time reversal keeps every level twofold, so no band's spins are split.", "Coordinates of k are in the reciprocal axes of the conventional cell.", "The remaining notes are on the crystal's structure and ground state.", "The gap in r²SCAN is typically 20 to 30% too narrow, by our tests."], "values": {"r²SCAN_gap_without_the_coupling_eV": 4.12, "r²SCAN_gap_with_the_coupling_eV": 4.12, "valence_top_at": "near k = (0, 0.47, 0.25)", "conduction_bottom_at": "Γ", "valence_spin_splitting_meV": 0, "valence_spin_splitting_coefficient_α_eV_Å": 0, "conduction_spin_splitting_meV": 0, "conduction_spin_splitting_coefficient_α_eV_Å": 0}, "structure": {"cell": {"a": 9.898, "b": 3.945, "c": 9.346, "beta": 102.5}, "sites": [["Sr", "4i", 0.1047, 0, 0.2875], ["Ga", "4i", 0.361, 0, 0.9983], ["O", "4i", 0.1859, 0, 0.0456], ["O", "4i", 0.4771, 0, 0.8541], ["Cl", "4i", 0.165, 0, 0.6223]], "relaxed_in": "r²SCAN", "starting_structure": "a calculated one from the Open Quantum Materials Database"}, "ground_state": {"method": "r²SCAN", "program": "dft", "energy_above_hull_meV_per_atom": 24, "magnetic_order": "none"}, "notes_on_the_results": {"notes": ["Without the coupling, neither edge is a threefold level that lies clear of the other bands, so no split-off energy is given."]}, "run_times": {"this_property": ["r²SCAN+SOC single point with band energies (10 atoms, 48 k-points, with a search for the band edges over many further k-points): 6 s on 16 vCPUs (AMD EPYC)."]}}